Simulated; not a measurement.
{"material": "amorphous Si₀.₉Al₀.₁O₁.₁₉N₀.₅₁ on 4H-SiC", "family": "amorphous insulators on GaN and silicon carbide", "design": {"channel": "4H-SiC", "host": "Si", "guest": "Al", "share": 0.1, "nitrogen": 0.3}, "what": "one cell of amorphous Si₀.₉Al₀.₁O₁.₁₉N₀.₅₁", "formula": "Al5N23O53Si40", "method": "Quenched from the melt with the learned potential PET-MAD, which also gave the vibrations, and relaxed with its cell in r²SCAN (our DFT code). The gap with vibrations is from one snapshot, so its difference from the gap at rest is noisy. A gap is at Γ. It passes over one filled level for every 20 anions, and up to as many empty ones that are spread over fewer than ten atoms. The optical permittivity is from r²SCAN in VASP.", "check_against_measurements": {"summary": "Barriers for holes were compared with 18 photoemission values from three groups, mostly of simple oxides on GaN. A change of insulator within one group's values was 0.63 eV off, against 1.03 eV for predicting no change, but among the metal oxides alone it was hardly better than predicting no change. Barriers for electrons failed the same check (1.6 eV off, no better than no change), and oxynitrides, the interface's own dipole and the other properties are unchecked.", "properties": {"barrier for holes": {"bar": "missed, with an error in a change of 0.63 eV, where 0.5 was allowed and predicting no change gives 1.03", "least_change_taken_as_resolved": "0.65 eV"}}, "failed": {"barrier for electrons": "an error in a change of 1.63 eV, against a bar of 0.50 and 1.60 for predicting no change"}}, "known_limit": "Against 12 measured cases on GaN and SiC, ten of this method's conduction edges were within about 0.8 eV, as often high as low. MgO's was about 3 eV too low, and that of an oxide of Al and Ti 1.5 eV too high. So a change in the barrier for electrons between insulators was no better than predicting none.", "caveats": ["By our own rule, a cell is partly crystallised if its cations' strongest Bragg peak is over half a perfect crystal's. Glassy ones have 0.15 to 0.4 of it, and some lie between.", "The hybrid's gaps of these glasses can miss those of real films by about 2 eV either way. Silica's is 9.9 eV against a measured 8.9 (Afanas'ev and Stesmans, 2000), and MgO's barriers on GaN are 2.3 eV for holes and 0.1 for electrons, against a measured 1.2 and 2.8 (Supardan and colleagues, 2019)."], "quench_ps": 13.8, "partly_crystallised": false, "density_g_cm3": 2.513, "optical_permittivity_zz": 2.656, "gap_ev": {"r2scan": 4.644, "hse06": 5.647, "dielectric_dependent_pbe0": 7.6, "dielectric_dependent_pbe0_with_vibrations": 7.307}, "cations": {"Al": {"anions_around": 4.2, "median_bond_angstrom": 1.841}, "Si": {"anions_around": 4.025, "median_bond_angstrom": 1.661}}, "largest_force_left_ev_angstrom": 0.038, "structure_from_learned_potential": {"lattice_angstrom": [[11.739, 0.0, 0.0], [0.0, 11.739, 0.0], [0.0, 0.0, 11.739]], "sites_fractional": [["O", 0.1504, 0.6474, 0.4482], ["Si", 0.1257, 0.1417, 0.8866], ["Si", 0.0645, 0.9788, 0.6934], ["Al", 0.0453, 0.6381, 0.9421], ["Si", 0.2953, 0.7279, 0.9665], ["O", 0.2749, 0.2098, 0.0856], ["O", 0.4041, 0.364, 0.3678], ["O", 0.8714, 0.355, 0.9851], ["O", 0.2181, 0.2253, 0.8292], ["Si", 0.873, 0.5414, 0.3789], ["N", 0.9496, 0.9646, 0.5982], ["Si", 0.1522, 0.3603, 0.2283], ["O", 0.0488, 0.0664, 0.7978], ["N", 0.6707, 0.8338, 0.2769], ["Si", 0.8839, 0.2162, 0.9252], ["Si", 0.7852, 0.511, 0.7401], ["O", 0.9868, 0.6519, 0.0729], ["Si", 0.3203, 0.4668, 0.4056], ["N", 0.7094, 0.6006, 0.6514], ["Si", 0.4126, 0.7097, 0.3203], ["N", 0.7889, 0.4331, 0.3492], ["N", 0.1802, 0.4476, 0.3478], ["N", 0.1986, 0.0154, 0.1969], ["O", 0.6889, 0.5009, 0.0425], ["O", 0.3521, 0.9109, 0.55], ["N", 0.9805, 0.5844, 0.2887], ["Si", 0.52, 0.0091, 0.1405], ["O", 0.7634, 0.5567, 0.8656], ["Si", 0.6784, 0.1453, 0.0078], ["N", 0.3053, 0.486, 0.5508], ["O", 0.6147, 0.1095, 0.1264], ["O", 0.6004, 0.4714, 0.4873], ["Si", 0.2675, 0.073, 0.0818], ["O", 0.9752, 0.2746, 0.5059], ["O", 0.1676, 0.7167, 0.924], ["O", 0.5634, 0.8923, 0.0827], ["N", 0.0276, 0.2311, 0.9475], ["O", 0.5634, 0.4894, 0.2653], ["Si", 0.0783, 0.5397, 0.3806], ["Si", 0.6559, 0.73, 0.6972], ["O", 0.4925, 0.951, 0.7889], ["O", 0.8777, 0.7787, 0.2226], ["Si", 0.4801, 0.8523, 0.5428], ["Si", 0.2359, 0.9735, 0.5125], ["Si", 0.5339, 0.0789, 0.8179], ["O", 0.1922, 0.0495, 0.9674], ["Al", 0.1724, 0.5538, 0.5875], ["Al", 0.6633, 0.5279, 0.3664], ["Si", 0.9971, 0.9501, 0.4595], ["O", 0.8345, 0.2212, 0.7985], ["O", 0.3996, 0.0355, 0.0806], ["O", 0.4231, 0.152, 0.8611], ["O", 0.3842, 0.7732, 0.8688], ["Si", 0.8639, 0.8445, 0.5871], ["O", 0.2491, 0.0698, 0.4135], ["N", 0.519, 0.7761, 0.6579], ["Si", 0.0448, 0.4876, 0.7606], ["Si", 0.9798, 0.208, 0.3792], ["O", 0.5287, 0.5428, 0.9111], ["O", 0.9533, 0.7007, 0.8409], ["N", 0.4905, 0.7778, 0.4171], ["N", 0.912, 0.4511, 0.7017], ["Si", 0.5155, 0.3617, 0.2808], ["Si", 0.1625, 0.7694, 0.3736], ["O", 0.4828, 0.7189, 0.2027], ["Si", 0.9875, 0.6977, 0.1977], ["Si", 0.792, 0.775, 0.3287], ["N", 0.9793, 0.5025, 0.4811], ["N", 0.019, 0.0652, 0.3797], ["O", 0.8724, 0.8583, 0.4367], ["O", 0.3644, 0.5864, 0.3505], ["Si", 0.6503, 0.6093, 0.9455], ["O", 0.0559, 0.3887, 0.1285], ["Si", 0.0264, 0.7293, 0.7299], ["O", 0.2931, 0.7931, 0.3181], ["Si", 0.7531, 0.3088, 0.2919], ["Si", 0.5993, 0.7783, 0.1499], ["N", 0.6626, 0.2793, 0.9469], ["O", 0.62, 0.2798, 0.3269], ["O", 0.3261, 0.52, 0.7896], ["O", 0.6935, 0.3978, 0.7035], ["O", 0.2974, 0.8141, 0.0735], ["Si", 0.35, 0.2659, 0.8384], ["O", 0.0931, 0.8509, 0.7347], ["Si", 0.3953, 0.5098, 0.9133], ["Al", 0.69, 0.2619, 0.7872], ["O", 0.8532, 0.2169, 0.3254], ["Si", 0.9784, 0.3946, 0.5778], ["N", 0.3714, 0.3662, 0.9475], ["Si", 0.1529, 0.0928, 0.3119], ["O", 0.7415, 0.8311, 0.6422], ["O", 0.659, 0.6974, 0.0597], ["N", 0.7711, 0.6471, 0.3896], ["O", 0.4996, 0.5029, 0.6767], ["Si", 0.7298, 0.3746, 0.0335], ["O", 0.1723, 0.0292, 0.6216], ["O", 0.3366, 0.5981, 0.0014], ["Si", 0.5661, 0.8937, 0.3604], ["O", 0.6247, 0.0554, 0.9191], ["O", 0.4708, 0.3119, 0.1582], ["O", 0.941, 0.7365, 0.6183], ["N", 0.6224, 0.7344, 0.8397], ["Si", 0.3732, 0.4539, 0.6758], ["N", 0.1012, 0.7724, 0.2449], ["O", 0.378, 0.3208, 0.7139], ["N", 0.1054, 0.6113, 0.7082], ["Al", 0.2169, 0.8587, 0.184], ["O", 0.5987, 0.1613, 0.7282], ["O", 0.819, 0.1275, 0.0094], ["Si", 0.0185, 0.372, 0.9952], ["O", 0.4997, 0.9826, 0.2764], ["O", 0.5757, 0.947, 0.4898], ["O", 0.7481, 0.3124, 0.1545], ["Si", 0.499, 0.8113, 0.8037], ["O", 0.269, 0.3982, 0.1635], ["Si", 0.3544, 0.323, 0.0856], ["Si", 0.6184, 0.4921, 0.617], ["N", 0.1289, 0.8791, 0.4599], ["O", 0.1035, 0.407, 0.649], ["N", 0.057, 0.4775, 0.9038], ["N", 0.1054, 0.2338, 0.2934]]}, "structure_after_r2scan": {"lattice_angstrom": [[11.775, -0.048, -0.173], [-0.048, 11.642, 0.023], [-0.173, 0.023, 11.709]], "sites_fractional": [["O", 0.1517, 0.6475, 0.4431], ["Si", 0.1237, 0.143, 0.8859], ["Si", 0.0682, 0.9791, 0.6911], ["Al", 0.0446, 0.6387, 0.942], ["Si", 0.2986, 0.7273, 0.9661], ["O", 0.2662, 0.2126, 0.0866], ["O", 0.4058, 0.364, 0.3712], ["O", 0.8718, 0.3541, 0.9871], ["O", 0.2154, 0.2283, 0.8309], ["Si", 0.876, 0.5407, 0.3818], ["N", 0.9531, 0.9648, 0.5942], ["Si", 0.1548, 0.3598, 0.2255], ["O", 0.0489, 0.068, 0.7931], ["N", 0.6697, 0.8353, 0.2783], ["Si", 0.8817, 0.2142, 0.9275], ["Si", 0.7849, 0.5113, 0.7392], ["O", 0.981, 0.6557, 0.0682], ["Si", 0.321, 0.4661, 0.4078], ["N", 0.7073, 0.6021, 0.6509], ["Si", 0.4126, 0.7108, 0.321], ["N", 0.7911, 0.4284, 0.3628], ["N", 0.1828, 0.4481, 0.3434], ["N", 0.1978, 0.0143, 0.1958], ["O", 0.699, 0.5063, 0.0445], ["O", 0.3553, 0.9136, 0.5497], ["N", 0.9768, 0.5817, 0.2856], ["Si", 0.5186, 0.0132, 0.1417], ["O", 0.7648, 0.556, 0.8649], ["Si", 0.6783, 0.146, 0.0097], ["N", 0.2974, 0.4836, 0.5515], ["O", 0.6168, 0.1111, 0.1279], ["O", 0.5978, 0.47, 0.4876], ["Si", 0.2647, 0.0743, 0.0825], ["O", 0.976, 0.2702, 0.5038], ["O", 0.1698, 0.7125, 0.9242], ["O", 0.5566, 0.8946, 0.0837], ["N", 0.0258, 0.2299, 0.9474], ["O", 0.5665, 0.486, 0.2651], ["Si", 0.0809, 0.5385, 0.3736], ["Si", 0.6586, 0.7324, 0.6983], ["O", 0.4891, 0.9506, 0.7886], ["O", 0.8743, 0.7777, 0.2217], ["Si", 0.4827, 0.8566, 0.5428], ["Si", 0.2379, 0.9751, 0.5123], ["Si", 0.5295, 0.0796, 0.8185], ["O", 0.1899, 0.0482, 0.9661], ["Al", 0.1608, 0.5456, 0.5821], ["Al", 0.6656, 0.5248, 0.3703], ["Si", 0.999, 0.9479, 0.4569], ["O", 0.8294, 0.2186, 0.8004], ["O", 0.3981, 0.0439, 0.0824], ["O", 0.4201, 0.1509, 0.8624], ["O", 0.3875, 0.771, 0.8691], ["Si", 0.8656, 0.845, 0.5852], ["O", 0.2497, 0.0727, 0.4136], ["N", 0.522, 0.7789, 0.6584], ["Si", 0.0437, 0.4863, 0.7601], ["Si", 0.9811, 0.2055, 0.3757], ["O", 0.5321, 0.5417, 0.9123], ["O", 0.9554, 0.698, 0.8343], ["N", 0.4917, 0.7812, 0.4178], ["N", 0.9094, 0.4507, 0.6972], ["Si", 0.5153, 0.3589, 0.2849], ["Si", 0.1635, 0.77, 0.3702], ["O", 0.4808, 0.7188, 0.204], ["Si", 0.9829, 0.6976, 0.1948], ["Si", 0.7916, 0.7743, 0.3276], ["N", 0.9912, 0.5003, 0.4815], ["N", 0.0202, 0.0627, 0.3756], ["O", 0.8716, 0.8583, 0.434], ["O", 0.3676, 0.5865, 0.3545], ["Si", 0.6537, 0.6112, 0.946], ["O", 0.056, 0.3909, 0.1276], ["Si", 0.0298, 0.7269, 0.7259], ["O", 0.293, 0.7927, 0.3159], ["Si", 0.7531, 0.307, 0.2962], ["Si", 0.5952, 0.7799, 0.151], ["N", 0.6635, 0.2811, 0.9486], ["O", 0.6212, 0.2762, 0.3298], ["O", 0.3283, 0.5226, 0.7911], ["O", 0.6899, 0.3979, 0.7041], ["O", 0.2983, 0.8162, 0.0719], ["Si", 0.3482, 0.2665, 0.84], ["O", 0.0957, 0.8503, 0.7344], ["Si", 0.3987, 0.5104, 0.9155], ["Al", 0.6863, 0.2623, 0.7883], ["O", 0.8528, 0.2122, 0.3235], ["Si", 0.9776, 0.3894, 0.5777], ["N", 0.3723, 0.3662, 0.9501], ["Si", 0.1527, 0.0919, 0.3095], ["O", 0.7459, 0.8324, 0.6428], ["O", 0.6543, 0.7006, 0.0613], ["N", 0.7738, 0.6454, 0.3899], ["O", 0.496, 0.5065, 0.6732], ["Si", 0.733, 0.3772, 0.0354], ["O", 0.1761, 0.029, 0.6214], ["O", 0.343, 0.5986, 0.0043], ["Si", 0.5683, 0.8967, 0.3621], ["O", 0.6229, 0.0558, 0.9202], ["O", 0.4666, 0.3051, 0.164], ["O", 0.9426, 0.7351, 0.6127], ["N", 0.6258, 0.7345, 0.8407], ["Si", 0.3699, 0.4561, 0.6771], ["N", 0.0998, 0.7712, 0.2407], ["O", 0.3765, 0.3221, 0.7165], ["N", 0.1065, 0.6082, 0.7055], ["Al", 0.2154, 0.857, 0.1797], ["O", 0.5919, 0.1627, 0.7289], ["O", 0.8181, 0.1265, 0.0137], ["Si", 0.0177, 0.3719, 0.9945], ["O", 0.5021, 0.987, 0.2777], ["O", 0.5792, 0.9511, 0.4916], ["O", 0.7496, 0.318, 0.1588], ["Si", 0.5009, 0.8104, 0.804], ["O", 0.2701, 0.402, 0.1625], ["Si", 0.3519, 0.3232, 0.0874], ["Si", 0.6143, 0.4933, 0.6178], ["N", 0.1312, 0.8788, 0.4578], ["O", 0.1003, 0.3995, 0.6557], ["N", 0.0552, 0.4779, 0.9038], ["N", 0.1052, 0.2335, 0.2913]]}, "run_times": ["r²SCAN and HSE06 on the channel's crystal in our DFT code (8 atoms): 8 s on 16 vCPUs (Intel Xeon).", "melt, quench and vibrations of the glass with PET-MAD, 6 runs (121 atoms): 1,968 to 2,342 s each on 4 vCPUs (AMD EPYC).", "r²SCAN relaxation of the glass in our DFT code, 6 runs (121 atoms): 79 to 375 s each on 16 vCPUs (AMD EPYC, Intel Xeon).", "levels of the glass in our DFT code, once with HSE06 and twice with dielectric-dependent PBE0, 6 runs (121 atoms): 205 to 461 s each on 16 vCPUs (AMD EPYC, Intel Xeon).", "melt and quench of the insulator on the channel with PET-MAD, 10 runs (289 atoms): 1,358 to 1,870 s each on 16 vCPUs (AMD EPYC).", "r²SCAN relaxation of the stack in our DFT code, 10 runs (385 atoms): 147 to 444 s each on 16 vCPUs (AMD EPYC, Intel Xeon)."]}